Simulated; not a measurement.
{"formula": "Rb2LiVTe4", "space_group": "Fddd", "property": "orbital make-up of the electronic states", "method": {"name": "r²SCAN+rVV10, with Löwdin's projections of the states", "program": "our DFT code", "known_error": "In our tests on 61 crystals, our DFT code and VASP agreed within 0.05 eV on a centre and 1 point on a share nine times in ten, but another choice of orbitals often changes a share by 10 to 60% of itself, and typically moves a centre by 0.1 eV, or by 0.3 for an early metal's d and 0.7 for a metal's p."}, "notes": ["Our DFT code projects the states on free atoms' orbitals, made orthogonal by Löwdin's method, and our own script averages over energy, so counts and shares are approximate.", "A shell's centre is the mean energy of the middle 80% of its filled states, over all its element's atoms, and its marks are the means around their 10% and 90% points. Its count includes its share of the bonds, so a formally empty shell has one too.", "Energies are from the valence-band top, and states are counted down to −17 eV. A shell may have gaps between its marks, so its centre is a mean and needn't be a level. Weight in a distant band can pull a mark far out, and the centre too.", "The shares of the highest filled and the lowest empty state are means over any states that are degenerate with them. Those within 0.3 eV can differ, since a flatter band nearby can outweigh that state.", "The rest of the states lies in shells that aren't named, such as most elements' outer s, or in no orbital, as between the atoms. Most metals' empty p shells aren't projected on, so their neighbours' counts and shares take in part of that weight.", "These states are calculated without spin–orbit coupling, which would split Rb 4p and Te 5p.", "The remaining notes are on the crystal's structure and ground state.", "Without spin–orbit coupling, a narrow gap in r²SCAN+rVV10 of a compound of Sb, Te, Hg or Tl can be too wide as well as too narrow."], "values": {"filled_shells": {"Rb 4p": {"electrons_per_atom": 6.0, "centre_eV": -11.14, "lower_mark_eV": -11.3, "upper_mark_eV": -10.7}, "V 3d": {"electrons_per_atom": 3.8, "centre_eV": -1.94, "lower_mark_eV": -3.5, "upper_mark_eV": -1.3}, "Te 5s": {"electrons_per_atom": 1.8, "centre_eV": -10.25, "lower_mark_eV": -11.0, "upper_mark_eV": -9.4}, "Te 5p": {"electrons_per_atom": 4.7, "centre_eV": -1.78, "lower_mark_eV": -2.9, "upper_mark_eV": -0.5}}, "shares_within_0.3_eV_of_the_valence_band_top_percent": {"Te 5p": 94, "V 3d": 3, "the rest": 2}, "shares_within_0.3_eV_of_the_conduction_band_bottom_percent": {"V 3d": 74, "Te 5p": 20, "the rest": 6}, "shares_of_the_highest_filled_state_percent": {"Te 5p": 96, "V 3d": 3, "the rest": 1}, "shares_of_the_lowest_empty_state_percent": {"V 3d": 79, "Te 5p": 14, "the rest": 7}}, "structure": {"origin_choice": 2, "cell": {"a": 6.493, "b": 14.028, "c": 25.285}, "sites": [["Rb", "16g", 0.125, 0.125, 0.4438], ["Li", "8a", 0.125, 0.125, 0.125], ["V", "8b", 0.125, 0.125, 0.625], ["Te", "32h", 0.0972, 0.2729, 0.9328]], "relaxed_in": "r²SCAN+rVV10", "starting_structure": "a calculated one, made by putting other elements into a structure from the Materials Project or the Crystallography Open Database and relaxing it with the learned potential PET-OMat"}, "ground_state": {"method": "r²SCAN+rVV10", "program": "our DFT code", "energy_above_hull_meV_per_atom": 47, "magnetic_order": "none"}, "notes_on_the_results": {"notes": ["The highest energy at which Rb 4p holds most of the states is −11.04 eV, and the next band begins 0.05 eV above that."]}, "run_times": {"this_property": ["Our DFT code, r²SCAN+rVV10 single point with density of states (16 atoms, 5×5×5 k-mesh, 10×10×10 k-mesh for the density of states): 2.3 min on 16 vCPUs (Intel Xeon)."]}}